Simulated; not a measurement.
{"formula": "RbGeCl2F", "space_group": "P2_1/m", "property": "effective masses", "method": {"name": "r²SCAN+rVV10 without spin–orbit coupling or phonons, as the bare bands' conductivity masses, averaged over each edge's carriers at 300 K", "program": "The DFT code and BoltzTraP2 26.3.1"}, "notes": ["A carrier's mass is the harmonic mean over directions.", "The distance to the next band is the least at one k-point, among the states within 0.1 eV of the edge.", "Coordinates of k are in the reciprocal axes of the conventional cell.", "The remaining notes are on the crystal's structure and ground state.", "The gap of a halide in r²SCAN+rVV10 is typically 25 to 35% too narrow, by our tests."], "caution": "Some of these results are doubtful; see the notes after them.", "values": {"electron_mass_mₑ": 3.1, "electron_masses_by_direction_mₑ": {"along b": 1.4, "at 6° from c": 6.1, "at 6° from the normal to the bc plane": 14}, "electron_density_of_states_mass_mₑ": 8.7, "effective_density_of_conduction_states_at_300_K_per_cm3": 6.4e+20, "conduction_bottom_at": "near k = (0.5, 0.32, 0)", "distance_to_the_next_conduction_band_eV": 0.0, "hole_mass_mₑ": 3.3, "hole_masses_by_direction_mₑ": {"at 15° from the normal to the bc plane": 1.9, "along b": 4.4, "at 15° from c": 5.7}, "hole_density_of_states_mass_mₑ": 5.6, "effective_density_of_valence_states_at_300_K_per_cm3": 3.3e+20, "valence_top_at": "near k = (0.5, 0.32, 0)", "distance_to_the_next_valence_band_eV": 0.0}, "structure": {"cell": {"a": 5.377, "b": 7.359, "c": 7.857, "beta": 110.48}, "sites": [["Rb", "2e", 0.1454, 0.25, 0.2987], ["Ge", "2e", 0.4938, 0.25, 0.9072], ["Cl", "4f", 0.349, 0.0154, 0.6904], ["F", "2e", 0.1877, 0.25, 0.9543]], "relaxed_in": "r²SCAN+rVV10", "starting_structure": "a calculated one, made by putting other elements into a structure from the Materials Project or the Crystallography Open Database and relaxing it with the learned potential PET-OMat"}, "ground_state": {"method": "r²SCAN+rVV10", "program": "dft", "energy_above_hull_meV_per_atom": 71, "magnetic_order": "none"}, "notes_on_the_results": {"on_the_method": {"known_error": "We have no test on bands as narrow as its electrons' and holes', whose masses depend strongly on the functional, and whose real carriers often hop as small polarons."}}, "run_times": {"this_property": ["r²SCAN+rVV10 single point with band energies, 6 runs (10 atoms, 45 k-points): from 7 s (bands at 65 k-points) to 14 s (bands at 258 k-points) on 16 vCPUs, summing to 65 s.", "r²SCAN+rVV10 single point with band energies (10 atoms, 45 k-points, bands at 2 k-points): 9 s on 4 vCPUs (Intel Xeon).", "BoltzTraP2, band interpolation and Boltzmann transport (10 atoms, 5 bands, 750 irreducible k-points): 26 s on 4 vCPUs (AMD EPYC).", "Together these used 20 vCPU-minutes."]}}